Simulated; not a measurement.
{"formula": "Cs3Ge2Br7", "space_group": "I4/mmm", "property": "effective masses", "method": {"name": "r²SCAN+rVV10 without spin–orbit coupling or phonons, as the bare bands' conductivity masses, averaged over each edge's carriers at 300 K", "program": "The DFT code and BoltzTraP2 26.3.1", "known_error": "In our tests against HSE06 with spin–orbit coupling, r²SCAN's mean masses were 8% off for the electrons of 12 semiconductors and 13% off for the holes of nine, which were mostly too light."}, "notes": ["A carrier's mass is the harmonic mean over directions.", "The distance to the next band is the least at one k-point, among the states within 0.1 eV of the edge.", "Values are capped at 50 mₑ. A heavier mass is only rough, and the interpolation's noise can make it far too light.", "Coordinates of k are in the reciprocal axes of the conventional cell."], "caution": "The crystal's structure or ground state is in some doubt; see the notes after the results.", "structure": {"cell": {"a": 5.484, "c": 28.688}, "sites": [["Cs", "2a", 0, 0, 0], ["Cs", "4e", 0, 0, 0.1813], ["Ge", "4e", 0, 0, 0.4019], ["Br", "2b", 0, 0, 0.5], ["Br", "4e", 0, 0, 0.3061], ["Br", "8g", 0, 0.5, 0.0951]], "relaxed_in": "r²SCAN+rVV10", "starting_structure": "a calculated one from the Alexandria database"}, "values": {"electron_mass_mₑ": 0.24, "electron_masses_by_direction_mₑ": {"in the ab plane": 0.16, "along c": 14}, "electron_density_of_states_mass_mₑ": 0.84, "effective_density_of_conduction_states_at_300_K_per_cm3": 1.9e+19, "conduction_bottom_at": "zone-boundary point k = (0.5, 0.5, 0)", "distance_to_the_next_conduction_band_eV": 0.0, "hole_mass_mₑ": 0.15, "hole_masses_by_direction_mₑ": {"in the ab plane": 0.1, "along c": "over 50"}, "hole_density_of_states_mass_mₑ": 0.43, "effective_density_of_valence_states_at_300_K_per_cm3": 7.1e+18, "valence_top_at": "zone-boundary point k = (0.5, 0.5, 0)", "distance_to_the_next_valence_band_eV": 0.4}, "ground_state": {"method": "r²SCAN+rVV10", "program": "dft", "energy_above_hull_meV_per_atom": 9, "magnetic_order": "none"}, "notes_on_the_results": {"notes": ["Holes, whose edge lies at the zone-boundary point k = (0.5, 0.5, 0): 0.10 mₑ in the ab plane and over 18000 along c, with a harmonic mean of 0.15. Their density-of-states mass, with all bands and valleys, is 0.43 mₑ. At the edge's own wavevector, the next band lies 0.42 eV lower. Among the states within 0.1 eV of the edge, that vertical distance falls to about 0.40 eV.", "The remaining notes are on the crystal's structure and ground state.", "At its size, the gap in r²SCAN+rVV10 is typically 20 to 40% too narrow, by our tests, and can be under half the real one."]}, "run_times": {"this_property": ["r²SCAN+rVV10 single point with band energies (12 atoms, 25 k-points, bands at 21 k-points): 17 s on 4 vCPUs (Intel Xeon).", "r²SCAN+rVV10 single point with band energies, 5 runs (12 atoms, 25 k-points): from 7 s (bands at 62 k-points) to 17 s (bands at 320 k-points) on 16 vCPUs (AMD EPYC), summing to 55 s.", "BoltzTraP2, band interpolation and Boltzmann transport (12 atoms, 6 bands, 457 irreducible k-points): 6 s on 4 vCPUs (Intel Xeon).", "Together these used 16 vCPU-minutes."]}}